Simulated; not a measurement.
{"formula": "YMg14Sb", "space_group": "Amm2", "property": "Bader charges", "method": {"name": "r²SCAN, with Bader's analysis of the density", "program": "our DFT code", "known_error": "In our tests on over 100 crystals, our DFT code's and VASP's mean charges of an element differed by 0.01 e in the median, and by about 0.3 e at most, in perchlorates, where our DFT code's match a calculation with all the electrons."}, "notes": ["A Bader charge is not an oxidation state: in a salt it's usually smaller, and in an alloy it also counts how the atoms share the space.", "Our own script averages the atoms' charges, and gives any maximum of the density on a bond between two like atoms of a non-metal or metalloid to those atoms.", "Electrons between the atoms, as in an electride, count as an atom's unless the density has a maximum there.", "The values leave out spin–orbit coupling."], "caution": "Some of these results are doubtful; see the notes after them.", "structure": {"cell": {"a": 10.48, "b": 6.285, "c": 11.304}, "sites": [["Y", "2a", 0, 0, 0], ["Mg", "2b", 0.5, 0, 0.0014], ["Mg", "2b", 0.5, 0, 0.4994], ["Mg", "4c", 0.2452, 0, 0.3385], ["Mg", "4c", 0.2567, 0, 0.8374], ["Mg", "4d", 0, 0.2455, 0.7502], ["Mg", "4e", 0.5, 0.2473, 0.2522], ["Mg", "8f", 0.2589, 0.2484, 0.09], ["Sb", "2a", 0, 0, 0.5075]], "relaxed_in": "r²SCAN", "starting_structure": "a calculated one from the Materials Project"}, "values": {"mean_charges_e": {"Y": null, "Mg": null, "Sb": -2.51}, "mean_basin_volumes_Å3": {"Y": 22.0, "Mg": 20.0, "Sb": 48.7}, "electrons_outside_the_atoms_per_formula_unit": null}, "ground_state": {"method": "r²SCAN", "program": "our DFT code", "energy_above_hull_meV_per_atom": 102, "magnetic_order": "none"}, "notes_on_the_results": {"notes": ["The density has maxima away from the nuclei, whose 2.20 electrons per formula unit belong to no atom.", "Some are so faint that a small change of the density could remove them. Y has +0.97 e with them and about +0.65 without and Mg has +0.27 e with them and about +0.13 without, so these charges are not settled.", "The basins leave out 6% of the cell, where the density is under 0.001 electrons per bohr³ or belongs to no atom.", "The remaining notes are on the crystal's structure and ground state.", "Learned potentials relaxed some other structures of this formula and put them higher, and DFT didn't calculate them, so one may still be lower."]}, "run_times": {"this_property": ["Our DFT code, r²SCAN single point with Bader charges (16 atoms, 648 k-points): 56 s on 16 vCPUs (Intel Xeon)."]}}